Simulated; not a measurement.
{"material": "amorphous Ge₂₀Sb₁₃Te₆₇", "nominal_atomic_percent": {"Ge": 20.0, "Sb": 13.0, "Te": 67.0}, "how_its_cells_were_made": "A learned potential (a NEP) cooled 6 melts of about 100 atoms (starting temperature 1200 K) at 0.7 to 2.1 K/ps, under 0.3 GPa, and another, PET-MAD, annealed them. VASP, in r²SCAN+rVV10 without spin, then relaxed each glass's atoms and volume at 0 K. The melts were cooled under a load, which was chosen to bring six trial glasses near their measured densities. So fast a quench leaves more disorder than a real glass has, and the composition may really crystallise or unmix.", "remarks": ["Some of these results are doubtful; see the notes after them."], "cell": "Number 3 of 5. One cell's values scatter about the glass's.", "atoms_in_the_cell": {"Ge": 20, "Sb": 14, "Te": 68}, "structure": {"method": "A learned potential's quench, last relaxed in r²SCAN+rVV10 by our DFT code.", "cubic_cell_side_angstrom": 15.123, "positions_angstrom": {"Ge": [[5.4, 12.81, 4.68], [3.81, 7.73, 9.97], [4.66, 4.2, 8.54], [11.06, 8.79, 5.2], [7.95, 6.54, 7.08], [1.87, 11.84, 13.98], [12.86, 3.72, 14.99], [12.92, 12.56, 3.77], [0.87, 5.47, 1.32], [0.16, 3.08, 8.88], [2.95, 7.03, 3.99], [7.23, 6.35, 2.92], [6.07, 9.35, 6.17], [10.72, 12.01, 12.24], [13.78, 10.47, 11.72], [0.78, 1.64, 0.13], [12.51, 14.01, 9.31], [1.55, 8.99, 9.57], [11.95, 3.28, 11.24], [11.56, 0.2, 6.02]], "Sb": [[8.02, 14.53, 11.12], [4.5, 3.85, 1.13], [9.23, 12.17, 3.99], [1.45, 8.11, 13.48], [10.75, 7.55, 10.71], [1.22, 13.62, 2.47], [9.65, 3.39, 4.5], [2.15, 0.31, 8.07], [2.98, 11.3, 7.25], [8.62, 3.75, 10.02], [4.53, 14.9, 14.82], [1.64, 4.6, 10.74], [11.49, 6.13, 2.18], [9.37, 9.43, 0.95]], "Te": [[14.66, 14.34, 0.31], [13.77, 2.4, 12.92], [7.96, 1.79, 12.7], [10.64, 1.43, 9.97], [2.64, 4.45, 3.27], [1.06, 13.38, 6.25], [1.03, 11.55, 10.17], [5.18, 9.7, 8.77], [1.85, 14.24, 12.87], [5.33, 2.23, 13.4], [13.91, 5.66, 5.17], [3.53, 6.11, 12.59], [5.38, 6.59, 0.66], [6.95, 3.65, 2.68], [6.16, 12.94, 12.5], [14.94, 0.61, 9.84], [13.04, 6.29, 14.72], [3.91, 10.62, 4.62], [3.2, 12.08, 1.08], [9.57, 6.23, 4.69], [13.58, 15.04, 4.25], [10.08, 4.85, 12.3], [3.71, 14.73, 5.11], [1.11, 9.19, 6.95], [3.52, 2.51, 10.2], [5.43, 6.8, 5.58], [13.03, 7.69, 6.84], [2.08, 4.01, 13.92], [11.71, 9.81, 9.12], [11.65, 11.55, 5.82], [15.02, 11.16, 3.22], [9.58, 0.26, 4.07], [10.8, 0.51, 1.52], [9.09, 6.61, 0.68], [6.87, 9.86, 14.65], [2.67, 5.93, 8.21], [1.25, 2.45, 6.46], [11.34, 9.58, 13.07], [7.2, 12.2, 6.54], [6.05, 0.12, 9.04], [10.2, 5.64, 8.36], [11.19, 12.32, 1.81], [11.88, 2.9, 6.17], [3.28, 10.12, 12.59], [14.71, 10.6, 14.34], [3.91, 13.73, 10.89], [14.9, 7.69, 11.14], [6.42, 5.91, 9.61], [2.91, 1.11, 1.7], [14.24, 12.07, 8.14], [10.39, 3.04, 0.47], [12.29, 8.76, 2.7], [14.45, 3.17, 1.91], [5.21, 3.09, 6.24], [7.94, 3.0, 6.82], [6.92, 7.77, 12.9], [13.14, 4.7, 9.37], [8.07, 9.55, 3.48], [3.27, 8.1, 1.55], [7.97, 14.91, 7.01], [8.11, 8.66, 10.51], [8.72, 9.07, 7.33], [13.01, 13.28, 11.92], [6.85, 0.11, 1.33], [9.18, 13.31, 13.81], [6.73, 12.64, 2.25], [9.99, 12.03, 9.68], [0.2, 7.4, 3.51]]}}, "density": {"method": "The volume that VASP's r²SCAN+rVV10 gave after the learned potential's quench.", "known_error": "It was about 4% under the measured density in 32 chalcogenide glasses and films.", "g_per_cm3": 5.68}, "thermal_conductivity": {"method": "Calculated by the harmonic theory of Allen and Feldman, in r²SCAN+rVV10 without spin, by our plane-wave PAW DFT code. That relaxed the cell's atoms again at its volume, to 0.003 eV/Å, and found its force constants by perturbation theory, at 300 eV and Γ. They were interpolated to 4×4×4 wavevectors. The long-ranged forces of the Born charges are left out in this cell, where the filled and empty levels at that k-point, which may be a defect's, lie within 0.5 eV, and the levels there are smeared by 0.05 eV. A mode's diffusivity sums its couplings to the others by the heat flux, and we gave that sum's delta function a Gaussian's standard deviation of 0.27 meV, which is four spacings of the lower half of the modes. The modes have Bose–Einstein statistics, and the structure is frozen at every temperature. Anharmonicity, the long free paths of sound waves, any electrons' heat and a film's interfaces are left out.", "known_error": "It usually reads low, and it failed its check on changes. For about 35 chalcogenide glasses and films at room temperature, it gave a median of about 0.75 of the measured value, and 0.6 to 1.15 for eight in ten. Most bulk selenides read about 0.7, as did Ge₂Sb₂Te₅, the best-measured film, while one laboratory's films and two Te-rich glasses mostly read high. It followed the changes among bulk Ge–Ga–Se glasses, but among like tellurides it did worse than assuming none. Other temperatures are unchecked, and many such glasses soften or crystallise below 600 K.", "cautions": ["Some of these results are doubtful; see the notes after them."], "at_300_k_w_per_m_k": 0.164, "along_x_y_and_z_at_300_k_w_per_m_k": [0.177, 0.17, 0.144], "by_temperature_w_per_m_k": {"100 K": 0.154, "150 K": 0.16, "200 K": 0.162, "250 K": 0.163, "300 K": 0.164, "400 K": 0.164, "500 K": 0.164, "600 K": 0.165}, "notes_on_the_results": {"cautions": ["In this cell, some interpolated modes away from Γ are imaginary, and are left out."]}}, "notes_on_the_results": {"remarks": ["2 of the 6 melts showed Bragg peaks at first, and ended amorphous only when cooled again, faster.", "1 of the 6 melts ended with crystallites or stacked layers, and is left out."]}, "run_times": ["r²SCAN+rVV10 relaxation, perturbation theory and Allen–Feldman sums in our DFT code (102 atoms): 3,233 s on 16 vCPUs (AMD EPYC)."]}